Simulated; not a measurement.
{"formula": "InSbSe3", "space_group": "Cmc2_1", "property": "lattice thermal conductivity", "of": {"temperature_K": 300}, "method": {"name": "harmonic phonons by finite displacements in r²SCAN+rVV10", "program": "Our DFT code for the forces and phonopy 4.13 for the interpolation, with our own scripts for the force constants and sums", "known_error": "In our tests of r²SCAN, 11 of 136 crystals with a measured structure had an imaginary mode, and in 7 crystals whose lowest mode was at 20i to 73i cm⁻¹, VASP's lay within 9 cm⁻¹ of it."}, "notes": ["Wavevectors q are in the reciprocal axes of the conventional cell. After ≡ comes the shortest equivalent one.", "The values leave out spin–orbit coupling."], "caution": "The crystal's structure or ground state is in some doubt; see the notes after the results.", "values": {"conductivity_W_per_m_K": null}, "structure": {"cell": {"a": 3.953, "b": 19.818, "c": 6.822}, "sites": [["In", "4a", 0, 0.1587, 0], ["Sb", "4a", 0, 0.3515, 0.0042], ["Se", "4a", 0, 0.0749, 0.6716], ["Se", "4a", 0, 0.2541, 0.3499], ["Se", "4a", 0, 0.4169, 0.6603]], "relaxed_in": "r²SCAN+rVV10", "starting_structure": "a calculated one from the Alexandria database"}, "ground_state": {"method": "r²SCAN+rVV10", "program": "our DFT code", "energy_above_hull_meV_per_atom": 22, "magnetic_order": "none"}, "notes_on_the_results": {"notes": ["No conductivity was calculated, since the Boltzmann equation needs every phonon to be real.", "There are imaginary modes at 1 of the 6 wavevectors that were calculated. The lowest calculated mode is 11i cm⁻¹ at the zone-boundary point q = (1, 0, 0) ≡ (0, 1, 0). It has 51% of its kinetic energy on Se, 26% on Sb and 23% on In, and moves the atoms mostly along c. So the crystal would probably distort at 0 K, unless zero-point motion prevents it. Heat can make such a structure stable, which harmonic phonons can't show.", "The remaining notes are on the crystal's structure and ground state.", "The crystal lies 22 meV per atom above another structure of this formula, one from the Materials Project in space group Pnma.", "In r²SCAN+rVV10, a gap as narrow as this crystal's is often half the real one, or less."]}, "run_times": {"this_property": ["Our DFT code, r²SCAN+rVV10 single point, 81 runs: from 23 s (10 atoms, 256 k-points) to 95 s (20 atoms, 128 k-points) on 16 vCPUs (AMD EPYC), summing to 75 min.", "Our DFT code, r²SCAN DFPT permittivity and Born charges with their ground state (10 atoms, 135 k-points, further k-points of its own for the field's response): 67 s on 16 vCPUs (AMD EPYC).", "phonopy, phonon spectrum and thermal properties from given force constants (10 atoms): 2 s on 4 vCPUs (Intel Xeon).", "phonopy, phonon density of states from given force constants (10 atoms): 2 s on 4 vCPUs (Intel Xeon).", "Together these used 20 vCPU-hours."]}}